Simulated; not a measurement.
{"formula": "Na2Pb2MgO6", "space_group": "C2/m", "property": "Bader charges", "method": {"name": "r²SCAN, with Bader's analysis of the density", "program": "our DFT code", "known_error": "In our tests on over 100 crystals, our DFT code's and VASP's mean charges of an element differed by 0.01 e in the median, and by about 0.3 e at most, in perchlorates, where our DFT code's match a calculation with all the electrons."}, "notes": ["A Bader charge is not an oxidation state: in a salt it's usually smaller, and in an alloy it also counts how the atoms share the space.", "Our own script averages the atoms' charges, and gives any maximum of the density on a bond between two like atoms of a non-metal or metalloid to those atoms.", "The values leave out spin–orbit coupling.", "The remaining notes are on the crystal's structure and ground state.", "The gap in r²SCAN is typically 20 to 30% too narrow, by our tests."], "structure": {"cell": {"a": 5.586, "b": 9.742, "c": 5.806, "beta": 107.53}, "sites": [["Na", "4g", 0, 0.162, 0], ["Pb", "4h", 0, 0.3354, 0.5], ["Mg", "2c", 0, 0, 0.5], ["O", "4i", 0.2537, 0, 0.3045], ["O", "8j", 0.2257, 0.1697, 0.7074]], "relaxed_in": "r²SCAN", "starting_structure": "a calculated one from the Alexandria database"}, "values": {"mean_charges_e": {"Na": 0.88, "Pb": 2.05, "Mg": 1.75, "O": -1.27}, "mean_basin_volumes_Å3": {"Na": 8.5, "Pb": 14.1, "Mg": 4.9, "O": 16.6}}, "ground_state": {"method": "r²SCAN", "program": "our DFT code", "energy_above_hull_meV_per_atom": 41, "magnetic_order": "none"}, "run_times": {"this_property": ["Our DFT code, r²SCAN single point with Bader charges (11 atoms, 294 k-points): 43 s on 4 vCPUs (Intel Xeon)."]}}